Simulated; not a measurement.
{"formula": "La2MgTiO6", "space_group": "P2_1/c", "property": "point defect", "of": {"defect": "Nb on Ti's site"}, "method": {"name": "HSE06 supercell at one k-point, with the atoms held where r²SCAN left them after a search in PBEsol, and corrected for its size", "program": "VASP 6.6.1, with our DFT code for the band gap and the permittivities, and pydefect 0.10.1 for the correction", "known_error": "Twenty donors' levels were 0.13 eV from measured ones on average, but the eight deeper than 0.1 eV were 0.3 off and the worst 1.2."}, "notes": ["Charges from +1 to −1 were calculated, in a supercell of 80 atoms whose images lie 11.1 Å apart. There, at one mean-value k-point, away from Γ, VASP relaxed ten defect structures with PBEsol, and then, with r²SCAN, the best at each charge that the defect held. A relaxation stops, often at its first step in the second functional, once it is predicted to gain under 4 meV more in the first or 8 meV in the second, and that gain is counted. One that runs out of steps may have up to 50 meV left. The size correction (after Kumagai and Oba) uses a static permittivity of 30 to 33 by axis.", "Only the nearest neighbours are listed, so longer bonds may be left out.", "In such a compound of Ti, HSE06's gap may be too wide as well as too narrow, and the levels' depths err with it.", "The remaining notes are on the crystal's structure and ground state.", "In a wide-gap oxide of Ti, V, Nb, Ta, Mo or W, the gap in r²SCAN is typically 0 to 15% below the measured edge of absorption, by our tests."], "structure": {"cell": {"a": 5.559, "b": 5.587, "c": 9.624, "beta": 125.19}, "sites": [["La", "4e", 0.2562, 0.032, 0.7495], ["Mg", "2a", 0, 0, 0], ["Ti", "2d", 0.5, 0, 0.5], ["O", "4e", 0.1795, 0.0172, 0.257], ["O", "4e", 0.2635, 0.7087, 0.0404], ["O", "4e", 0.3341, 0.2212, 0.0421]], "relaxed_in": "r²SCAN", "starting_structure": "a measured one from the Crystallography Open Database"}, "values": {"host_band_gap_eV": 4.94, "stable_charges": [1, 0], "further_charges_may_be_stable": true, "transition_levels": [{"charges": "+1/0", "above_valence_band_eV": 4.09, "below_conduction_band_eV": 0.85}]}, "ground_state": {"method": "r²SCAN", "program": "our DFT code", "energy_above_hull_meV_per_atom": 0, "magnetic_order": "none"}, "notes_on_the_results": {"notes": ["VASP then ran HSE06 on three of the defect's structures and on the perfect cell, with the atoms held. Those are the states that were stable in r²SCAN or might become so, with any other spin that lay lowest in PBEsol but that neither of the two could hold, and the hybrid hasn't tested any other charge. The valence-band top is the perfect cell's highest level, moved by r²SCAN's step from its k-point to the true top, and the gap of 4.9 eV is HSE06's by our DFT code.", "As the Fermi level rises through the gap, the defect's charge goes from +1 to 0. (+1/0) lies 4.09 eV above the valence-band top and 0.85 eV below the conduction-band bottom. No negative state was found to be stable in the gap.", "Counting from the valence-band top, the study from r²SCAN's energies, in the same gap, has (+1/0) at 4.16 eV.", "At a charge of +1, it has 6 O at 2.00 Å, where Ti had 6 O at 1.96 Å. At a charge of 0, with one unpaired electron and 83% of the atoms' spin on one Nb, it has 6 O at 2.05 Å, where Ti had 6 O at 1.96 Å.", "Where Nb has a partly filled d or f shell, its levels are less sure, since its structures and spins come from semilocal functionals, and a hybrid too can misplace such a shell. Not every starting structure settled in the search for a distortion that traps an electron at a charge of +1, so a lower state at a charge of 0 may have been missed. At a charge of −1 the extra electrons spread widely from each of the search's usual starting structures that settled in PBEsol, whose conduction band lies too low. A DX centre isn't ruled out."]}, "run_times": {"this_property": ["Our DFT code, r²SCAN single point (20 atoms, 36 k-points): 18 s on 4 vCPUs (AMD EPYC).", "Our DFT code, HSE06 single point with band energies (20 atoms, 24 k-points, bands at 3 k-points): 62 s on 16 vCPUs (AMD EPYC).", "Our DFT code, r²SCAN single point with band energies (20 atoms, 72 k-points, bands at 4 k-points): 31 s on 4 vCPUs (AMD EPYC).", "Our DFT code, r²SCAN DFPT Γ-point phonons, permittivity and Born charges with their ground state (20 atoms, 36 k-points, further k-points of its own for the field's response): 52 s on 16 vCPUs (AMD EPYC).", "pydefect, finite-size charge corrections, 18 runs: 2 to 4 s each on 4 vCPUs (AMD EPYC), summing to 50 s.", "Its runs, timed or not, include those on the perfect crystal, and the semilocal search for the defect's structures."]}}